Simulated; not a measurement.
{"formula": "Li2In2SiSe6", "space_group": "Cc", "property": "point defect", "of": {"defect": "N on Se's site", "site": ["Se", "4a", 0.4635, 0.2485, 0.3021]}, "method": {"name": "r²SCAN+rVV10 supercell at one k-point, searched from several starting structures in PBEsol, corrected for its size, and set against HSE06's band edges", "program": "VASP 6.6.1, with our DFT code for the band edges and the permittivity, and pydefect 0.10.1 for the correction", "known_error": "Twenty-four acceptors' levels were 0.26 eV from measured ones on average, and mostly too deep; formation energies were 0.5 eV off for Schottky and Frenkel pairs, nearly all in halides, and a like calculation of neutral oxygen vacancies was 0.8 eV off."}, "notes": ["Only the nearest neighbours are listed, so longer bonds may be left out.", "The remaining notes are on the crystal's structure and ground state.", "The gap in r²SCAN+rVV10 is typically 20 to 30% too narrow, by our tests."], "caution": "Some of these results are doubtful; see the notes after them.", "values": {"stable_charges": null, "transition_levels": null, "formation_energy_with_fermi_level_at_valence_band_top_eV": null, "formation_energy_with_fermi_level_in_mid_gap_eV": null}, "structure": {"cell": {"a": 12.67, "b": 7.368, "c": 12.614, "beta": 109.92}, "sites": [["Li", "4a", 0, 0.1016, 0], ["Li", "4a", 0.2102, 0.3007, 0.6654], ["In", "4a", 0.0222, 0.4035, 0.3127], ["In", "4a", 0.3441, 0.0674, 0.0095], ["Si", "4a", 0.2749, 0.2328, 0.2516], ["Se", "4a", 0.0178, 0.2544, 0.4978], ["Se", "4a", 0.1979, 0.2638, 0.0627], ["Se", "4a", 0.2044, 0.0191, 0.8029], ["Se", "4a", 0.2305, 0.4795, 0.335], ["Se", "4a", 0.3959, 0.2364, 0.6222], ["Se", "4a", 0.4635, 0.2485, 0.3021]], "relaxed_in": "r²SCAN+rVV10", "starting_structure": "a measured one from the Crystallography Open Database"}, "ground_state": {"method": "r²SCAN+rVV10", "program": "our DFT code", "energy_above_hull_meV_per_atom": 0, "magnetic_order": "none"}, "notes_on_the_results": {"notes": ["Charges from +1 to −1 were calculated, in a supercell of 66 atoms whose images lie 12.6 Å apart. There, at one mean-value k-point, away from Γ, VASP relaxed eleven defect structures with PBEsol, and then, with r²SCAN+rVV10, the best at each charge that the defect held. A relaxation stops, often at its first step in the second functional, once it is predicted to gain under 4 meV more in the first or 8 meV in the second, and that gain is counted. One that runs out of steps may have up to 50 meV left. The size correction (after Kumagai and Oba) uses a static permittivity of 8.8 to 10.7 by axis. Of three sites it is on the one that is lowest at a charge of −1, by 0.10 and 1.34 eV in PBEsol. Its other charges were started only there, and on another site its levels may differ. Of the six sites that Se has, only three were calculated.", "The band edges are HSE06's, by our DFT code, 2.5 eV apart. Aligned by the mean electrostatic potential, HSE06's valence-band top lies 0.32 eV below r²SCAN+rVV10's, and its conduction-band bottom 0.20 eV above r²SCAN+rVV10's, whose gap is 1.94 eV with the supercell's settings. Unless it is said below, a deep level stays put while those edges move, so its depth changes by that edge's shift.", "The defect's levels aren't settled, since at a charge of +1 the whole cell rearranged. Started from the same rearrangement, the perfect supercell gains nothing that matters in PBEsol, so the rearrangement is the defect's own, and reaches too far for this cell.", "The study goes on without counting those runs of the defect, so none of the numbers below is settled. As the Fermi level rises through the gap, the defect's charge goes from 0 to −1. (0/−1) lies 1.00 eV above the valence-band top and 1.46 eV below the conduction-band bottom: its hole traps itself on a single N (one with 1 In, 1 Li and 1 Si neighbours). That comes from the closed shell's own orbital, counted from the band edge, which avoids the self-interaction that spreads such a carrier. This level moves with that edge, so HSE06's shift is no part of its depth. A missing state could only deepen the acceptor level.", "At a charge of −1, it has 1 Si at 1.66 Å, 1 Li at 1.95 Å and 1 In at 2.08 Å, where Se had 1 Si at 2.26 Å, 1 Li at 2.62 Å and 1 In at 2.64 Å, and lies 0.7 Å off the site. At a charge of 0 the defect has the trapped hole. 62% of its orbital is on one N, with 21% on one Se nearby. The N's bond to Si, of 1.66 Å, lengthens by 0.04 Å, its bond to Li, of 1.95 Å, lengthens by 0.08 Å, and its bond to In, of 2.08 Å, lengthens by 0.07 Å.", "Formation energy, not settled: 2.72 eV with the Fermi level in mid-gap (2.94 eV at the valence-band top and 1.49 eV at the conduction-band bottom), under the conditions of growth that favour the defect most, with chemical potentials, counted from the elements at 0 K, of −1.13 eV for N and 0.00 eV for Se, in equilibrium with elemental Se, solid LiInSe₂ from the Materials Project and solid Si₃N₄ from the Materials Project.", "At a charge of 0 the defect can capture an electron from the conduction-band bottom, which frees 1.46 eV. Its luminescence isn't settled, since its levels aren't, so these numbers are only for information. The atoms then move, by 3.9 amu^½ Å in mass-weighted distance, and give 0.60 eV to phonons, so the emission peaks at 0.86 eV. Of that relaxation, 0.13 eV is the correction for the cell's size, mostly for the ions' polarisation beyond it. The motion and its forces are only those within the cell. By the forces that set off that motion, the phonons' mean energy is 41 meV, and so the Huang–Rhys factor is 15. That makes the band 0.37 eV wide at half its height in the cold, and 0.45 eV at 300 K. The two states' parabolas cross 0.31 eV up, which is the classical barrier to capture without light. Any error in HSE06's gap passes into these energies.", "At a charge of +1 at least one starting structure didn't settle, or rearranged the whole cell, and is left out.", "These further numbers aren't settled. A state at a charge of +1 isn't counted, since the whole cell rearranged. If it is counted, then by r²SCAN+rVV10's own states, at +1, 0 and −1, without the trapped one, the uncounted state at a charge of +1 misses being stable by 0.55 eV."]}, "run_times": {"this_property": ["Our DFT code, r²SCAN single point (22 atoms, 24 k-points): 23 s on 4 vCPUs (AMD EPYC).", "Our DFT code, r²SCAN single point (22 atoms, 75 k-points): 15 s on 16 vCPUs (AMD EPYC).", "Our DFT code, r²SCAN single point with band energies (22 atoms, 24 k-points, bands at 54 k-points): 36 s on 16 vCPUs (Intel Xeon).", "Our DFT code, r²SCAN single point with band energies (22 atoms, 24 k-points, bands at 5 k-points): 22 s on 4 vCPUs (AMD EPYC).", "Our DFT code, HSE06 single point (22 atoms, 24 k-points): 2.8 min on 32 vCPUs (Intel Xeon).", "Our DFT code, r²SCAN single point with band energies (22 atoms, 32 k-points, bands at 4 k-points): 57 s on 4 vCPUs (Intel Xeon).", "Our DFT code, r²SCAN DFPT Γ-point phonons, permittivity and Born charges with their ground state (22 atoms, 30 k-points, further k-points of its own for the field's response): 7.0 min on 16 vCPUs (Intel Xeon).", "pydefect, finite-size charge corrections, 18 runs: 2 to 3 s each on 4 vCPUs (Intel Xeon), summing to 38 s.", "Its runs, timed or not, include those on the perfect crystal, and any on an element, but not those behind its hull of competing phases."]}}